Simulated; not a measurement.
{"formula": "CaLaMgAl2Si3O12(OH)", "space_group": "P2_1/m", "property": "refractive index and optical absorption", "method": {"name": "r²SCAN by independent particles, moved to HSE06's gap, without excitons, local fields, phonons or spin–orbit coupling", "program": "dft", "known_error": "In our tests on 54 crystals with direct gaps over 1.2 eV, it missed the refractive index measured below the gap by 3% on average, while Abbe numbers were about a quarter too high, and absorption near the edge was often only half the measured."}, "notes": ["r²SCAN misplaces the f levels of La, so the transitions from or to them are unreliable.", "The onsets share the error of HSE06's gap. In our tests on 19 crystals other than halides to which it gave over 6 eV, HSE06 missed the measured gap, mostly an edge of absorption, by 0.65 eV on average, and was usually too narrow.", "Coordinates of k are in the reciprocal axes of the conventional cell.", "The remaining notes are on the crystal's structure and ground state.", "The gap in r²SCAN is typically 20 to 30% too narrow, by our tests."], "structure": {"cell": {"a": 8.921, "b": 5.667, "c": 10.113, "beta": 114.45}, "sites": [["Ca", "2e", 0.2368, 0.25, 0.348], ["La", "2e", 0.4071, 0.25, 0.0741], ["Mg", "2e", 0.2922, 0.25, 0.711], ["Al", "2a", 0, 0, 0], ["Al", "2c", 0, 0, 0.5], ["H", "2e", 0.0552, 0.25, 0.8183], ["Si", "2e", 0.6643, 0.25, 0.4612], ["Si", "2e", 0.6846, 0.25, 0.7821], ["Si", "2e", 0.8178, 0.25, 0.1815], ["O", "2e", 0.0465, 0.25, 0.6253], ["O", "2e", 0.079, 0.25, 0.9226], ["O", "2e", 0.4884, 0.25, 0.3259], ["O", "2e", 0.535, 0.25, 0.8295], ["O", "2e", 0.6233, 0.25, 0.6058], ["O", "2e", 0.9367, 0.25, 0.0926], ["O", "2e", 0.9565, 0.25, 0.3519], ["O", "4f", 0.2058, 0.5114, 0.1567], ["O", "4f", 0.2347, 0.5071, 0.5352], ["O", "4f", 0.3058, 0.5246, 0.8588]], "relaxed_in": "r²SCAN", "starting_structure": "a calculated one from the Materials Project"}, "values": {"refractive_index_at_long_wavelengths": 1.69, "electronic_permittivity": 2.85, "refractive_index_at_589_nm": 1.7, "refractive_index_at_589_nm_by_polarisation": {"nearly perpendicular to the bc plane": 1.69, "along b": 1.69, "at 6° from c": 1.71}, "birefringence_at_long_wavelengths": 0.018, "birefringence_at_589_nm": 0.019, "abbe_number": 78, "onset_of_direct_absorption_at_1_per_μm_eV": 7.3, "onset_above_band_gap_eV": 0.38, "onset_of_direct_absorption_at_10_per_μm_eV": 7.66, "direct_absorption_at_589_nm_per_μm": 0, "efficiency_of_an_ideal_solar_cell_0.5_μm_thick_by_direct_absorption_percent": 0.0}, "ground_state": {"method": "r²SCAN", "program": "dft", "energy_above_hull_meV_per_atom": 0, "magnetic_order": "none"}, "notes_on_the_results": {"notes": ["Every transition is moved up by 1.79 eV, which makes the least direct gap 7.04 eV, as in HSE06. The band gap in HSE06 is 6.92 eV, and without phonons nothing is absorbed between the two.", "The transition across r²SCAN's least direct gap, at the zone-boundary point k = (0.5, 0.5, −0.5), is forbidden or nearly so: its Kane energy 2|p|²/m is under 0.01 eV. The first transition at that point whose mean Kane energy is 1 eV or more lies 2.81 eV higher.", "Some polarisation reaches 1 per μm at 7.27 eV, and at 7.37 eV all of them do, a spread of 0.09 eV. The first polarisation lies perpendicular to the bc plane and the last along b, 90° apart.", "Up to 14 eV, the mean ε₂, smoothed, has peaks of 0.69 at 7.9 eV and 3.3 at 12.4 eV."]}, "run_times": {"this_property": ["HSE06 single point with band energies (44 atoms, 12 k-points, bands at 6 k-points): 51 s on 16 vCPUs (AMD EPYC).", "r²SCAN single point with independent-particle optics, 2 runs (44 atoms, 40 k-points): 22 s (1 k-point for the optics, 108 empty bands) and 8.1 min (144 empty bands) on 16 vCPUs (AMD EPYC).", "Together these used 2.5 vCPU-hours."]}}